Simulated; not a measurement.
{"formula": "KLaPdO3", "space_group": "C2/m", "property": "relaxed structure and formation energy", "method": {"name": "r²SCAN", "program": "dft", "known_error": "On oxides and halides in our tests, it missed measured formation enthalpies by 0.07 eV per atom and volumes by 1% on average. Its competing phases and elements may have used any of our builds. Put on one zero, their energies agreed within 0.13 meV per atom in nine of ten, but about one magnetic run in fifty ended in another state."}, "notes": ["A learned potential took the relaxation's first steps, and DFT finished it. No distortion of lower symmetry was looked for, except any that an order of spins or orbitals brings, so the crystal may be unstable against one.", "The hull is built from a list of measured and predicted phases of these elements, in the same method. Most of those were relaxed by a learned potential and then loosely by DFT, which in a few left the potential's cell as it was.", "In our tests the cohesive energies of 22 transition metals missed by 0.4 eV per atom on average, and a compound carries its elements' errors in proportion.", "A label such as O1 counts that element's sites, in the structure's order.", "Our list of phases has no other structure of this formula, so none was compared."], "caution": "Some of these results are doubtful; see the notes after them.", "structure": {"cell": {"a": 13.437, "b": 3.987, "c": 7.455, "beta": 105.69}, "sites": [["K", "4i", 0.1415, 0, 0.0654], ["La", "4i", 0.1504, 0, 0.5843], ["Pd", "4i", 0.4935, 0, 0.728], ["O", "4i", 0.0069, 0, 0.3028], ["O", "4i", 0.3338, 0, 0.6375], ["O", "4i", 0.3492, 0, 0.2132]], "relaxed_in": "r²SCAN", "before_relaxation": {"source": "a measured one from the Crystallography Open Database", "space_group": "C2/m", "cell": {"a": 13.423, "b": 3.984, "c": 7.442, "beta": 105.64}, "sites": [["K", "4i", 0.1426, 0, 0.0652], ["La", "4i", 0.1503, 0, 0.5827], ["Pd", "4i", 0.4939, 0, 0.7254], ["O", "4i", 0.0059, 0, 0.297], ["O", "4i", 0.3345, 0, 0.6358], ["O", "4i", 0.349, 0, 0.2138]]}}, "values": {"formation_energy_eV_per_atom": -2.182, "energy_above_hull_meV_per_atom": 0, "cohesive_energy_eV_per_atom": 5.08, "band_gap_eV": 0.69, "gap_is_direct": false, "least_direct_gap_eV": 1.17, "density_g_per_cm3": 5.74, "volume_Å3_per_atom": 16.02, "magnetic_order": "none", "dimensions_of_bonding": 3, "is_polar": false, "nearest_neighbours_Å": {"Pd–O": 2.01, "La–O": 2.39, "K–O": 2.71}, "neighbours": {"K": "7 O at 2.71 to 2.93 Å", "La": "7 O at 2.39 to 2.63 Å", "Pd": "4 O (2 at 2.01, 1 at 2.04 and 1 at 2.07 Å) [PdO₄ square]", "O1": "2 Pd at 2.01 Å (167° apart), 2 La at 2.44 and 2.48 Å and 2 K at 2.85 and 2.92 Å", "O2": "1 Pd at 2.07 Å, 3 La (1 at 2.39 and 2 at 2.63 Å) and 2 K at 2.93 Å", "O3": "1 Pd at 2.04 Å, 2 La at 2.50 Å and 3 K (1 at 2.71 and 2 at 2.91 Å)"}, "shortest_distances_of_other_pairs_Å": {"La–Pd": 3.27, "K–Pd": 3.34, "Pd–Pd": 3.45, "K–La": 3.62, "K–K": 3.66, "La–La": 3.81}, "lowest_mixture_of_other_formulas": [{"formula": "La2Pd2O5", "space_group": "P4_2/m", "share_of_atoms": 0.5, "formation_energy_eV_per_atom": -2.401, "structure_is_from": "the Materials Project"}, {"formula": "K2PdO2", "space_group": "Immm", "share_of_atoms": 0.278, "formation_energy_eV_per_atom": -1.188, "structure_is_from": "the Materials Project"}, {"formula": "KLaO2", "space_group": "R-3m", "share_of_atoms": 0.222, "formation_energy_eV_per_atom": -2.865, "structure_is_from": "the Materials Project"}], "energy_above_that_mixture_meV_per_atom": -15}, "measured": ["Measured at 294 K: a = 13.423 Å, b = 3.984 Å, c = 7.442 Å and β = 105.64° (Inorganic Chemistry, 2007; COD 4307584). The relaxed volume is 0.3% larger. In the measured cell, the relaxed fractional coordinates put every atom within 0.05 Å of its measured place.", "Measured: volume 15.97 Å³/atom (294 K, diffraction)."], "notes_on_the_results": {"notes": ["With a gap as narrow as this crystal's, r²SCAN can put the wrong valley lowest, as it does in Ge.", "Through its 7 O, La shares edges with 5 La and 4 Pd, and a corner with 1 Pd. Through its 4 O, Pd shares edges with 4 La, and corners with 1 La and 2 Pd (Pd–O–Pd 167°). That count leaves out K.", "The formation energy is relative to bcc K, double hcp La, fcc Pd (ferromagnetic in r²SCAN, unlike the real metal; the moments lower that metal by about 10 meV per Pd atom) and O₂ molecules.", "The relaxed crystal is itself among the listed phases, one from the Materials Project, and the Materials Project or the COD lists a sample in its space group.", "No moments survive from a start with parallel spins.", "The band gap is indirect, from a point near k = (0, 0.49, 0) to the zone-boundary point k = (1, 0, 0). The least direct gap lies at the zone-boundary point k = (1, 0, 0). Here k is in the reciprocal axes of the conventional cell.", "In our tests on compounds of Rh, Ir, Pd, Pt or Au with oxygen or a halogen, so narrow a gap in r²SCAN was typically 45 to 65% narrower than HSE06's, which may itself be too wide."]}, "run_times": {"relaxation_and_ground_state": ["r²SCAN single point, 3 runs (12 atoms): from 8 s (60 k-points, spin-polarised) to 18 s (225 k-points) on 4 vCPUs, summing to 40 s.", "r²SCAN relaxation (12 atoms, 108 k-points, 6 steps): 21 s on 4 vCPUs (Intel Xeon 6975P-C).", "r²SCAN single point with band energies, 2 runs (12 atoms, 128 k-points): 14 s (bands at 37 k-points) and 25 s (bands at 182 k-points) on 4 vCPUs.", "Together these used 6.7 vCPU-minutes."]}}